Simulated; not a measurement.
{"film": "ScSi", "face": "ScSi(010)", "precursor": "Sc(Me-amd)3", "co_reactants": ["SiH4"], "abbreviations": {"HMe-amd": "N,N'-dimethylacetamidine, C4H10N2", "Me-amd": "N,N'-dimethylacetamidinate, C4H9N2"}, "about": "A calculated cycle of thermal atomic layer deposition (ALD), in growth on one face of the film itself, so it says nothing of nucleation on another material. Its values are calculated, and use a measurement only where they say so. The precursor and the process may never have been tried, and volatility wasn't calculated. * marks an adsorbed species, (g) a gas and (s) a solid. Formulas show which atoms are joined, and no multiple bonds.", "caveat": "In rev-vdW-DF2's tests of this slab with Cl, CO and an adatom, a finer k-mesh than the energies' moved an energy of adsorption by up to 0.01 eV (0.6%), a wider cell (where the site was the same) by 0.007 eV (0.3%), and more held layers by 0.02 eV (1.1%), where the percentages are of those energies' mean size. Its low work function can bring the program's warning of density in the vacuum, but 7.5 Å more vacuum moved the energies of HN(CH₃)₂, CH₃ and Br by at most 0.001 eV (0.1% of their binding).", "series": ["Thermal ALD on ScSi(010) with SiH4, in which the metal's precursor changes", "Thermal ALD on ScSi(010) from Sc(Me-amd)3, in which the co-reactant changes", "Thermal ALD from Sc(Me-amd)3 and SiH4, in which the film or its face changes"], "conditions": "Sc(Me-amd)3 at 10 Pa for 2 s, then SiH4 at 100 Pa for 10 s, each followed by 5 s in vacuum.", "method": {"slab": "The slab was cut from the crystal at rev-vdW-DF2's lattice (a = 3.975, b = 9.870, c = 3.658 Å), and is 7.6 Å thick, with its lowest 50% of atoms held and Sc and Si outermost. In rev-vdW-DF2 it had the lowest surface energy of 26 endings of 9 low-index faces that aren't polar, each in its smallest cell, at chemical potentials midway between those of the film's equilibria with its two neighbouring solids.", "dft": "Plane-wave PAW DFT in our DFT code. Each adsorbed fragment and each step was calculated alone on a slab about 11 to 14 Å wide. Learned potentials proposed poses and paths, and rev-vdW-DF2 gave the structures and the adsorbates' harmonic vibrations. r²SCAN+rVV10, optB88-vdW and RPBE are single points on those. optB88-vdW is close kin to rev-vdW-DF2, so their agreement shows little. RPBE has no dispersion, and can leave a molecule unbound on those structures, which acts as a false barrier to its landing, so its kinetics means little for bulky precursors.", "network": "The steps were listed by rule: the loss of each ligand, the scissions of small fragments, chosen transfers of H and of ligands, and the ways to volatile products. A step outside that list may be faster. A metal complex or silane that any of our cycles doses is taken only in the pose in which it lands, even where a step makes it on the face. Some have a form that is lower by 0.2 to about 2 eV, so such a step can be far too slow. A larger ligand breaks down only by the one or two routes that a rough search with the learned potential PET-MAD found easiest, and takes H in one order. That choice matters: for one Ru precursor, adding other cycles' carbon fragments cut the growth 7 to 600 times, and the precursor's own deposition thousands of times.", "rates": "Harmonic transition-state theory, on the adsorbates' own modes less a saddle's lowest, with those under 50 cm⁻¹ raised to that, and ideal gases with their full entropy. There's no tunnelling, and equivalent paths count once. Diffusion and a molecule's landing in its adsorbed state are assumed to have no barrier. An atom joins or leaves a solid, with no barrier, as a bare adatom. On a flat face a lone one usually lies well above the solid, so the last ligand may leave more easily at a real step or island. A metal atom can also do so with one of the face's O, as at a kink, and in a further run with one halogen. Either can give etching, which may or may not be real. Where DFT's layers of a compound film's own elements, or of Al or Zn, gather into islands, atoms also pass straight between those and the solids, which can speed etching as well as growth, though a step's values are a lone adatom's. Other atoms first have to leave theirs.", "simulation": "Our own mean-field rate equations, with 15 sites a nm² and nothing fitted to measurements, ran from the clean face for up to 100 cycles. Residues can go on building up for thousands, so even a growth that isn't marked as still changing may later fall, or stop. By-products never return, one with a metal, Si or B but no C or H leaves no faster than its vapour pressure in that functional allows (where it isn't also a reactant, and the calculated solids and 100 Pa of O2 can make it up; RPBE's is often many powers of ten above the others', and can give false etching), and the face keeps its structure. In a cycle, residues stay on top and block the face, and a solid that their chemical potentials favour is only noted. The precursor was also run by itself, on the steps that all its cycles on this face share, and once more with its metal's carbides, nitrides, oxides and phosphides free to grow and one atomic layer of the film within reach. Any carbon of its own can also become graphite, with no barrier, in a third such run, and in no other. In those three its own O, and its N except on a nitride, are crowded as its other fragments are. No other solid has a surface of its own, so the model can miss the growth of an oxide that ends a real window. The cycles ended sooner only where they repeated exactly, or were very slow to integrate. Any others are marked as still changing if their deposit varied by over 5% plus 0.005 atoms a nm² in the last 30, unless they swing. A swing's mean can depend on the time steps. The metal and each calculated compound of the film's two elements can grow, with no barrier to nucleation or to mixing, though a bare metal atom reaches a compound only through its pure solid, and one atomic layer of the earlier film can react in each cycle, or in the whole of a reactant's run by itself. Many windows rest on that depth. Si or B that nothing takes up stays adsorbed, so its dose limits itself by assumption. Bare foreign adatoms that are under 1e-20 a site name no solid, unless the face also holds islands of them, or bare carbon chains.", "crowding": "A fragment's binding weakens as in DFT's layers of it, or of one with the same two or more atoms other than H, and steeply beyond the densest, which a small cell can make too sharp for a large ligand. Any other, and NH3, is raised by the layer's spreading pressure times its van der Waals footprint, and if it's volatile by at most its binding. Any attraction in DFT's layers is left out, unless single atoms gather into islands. A gas with a calculated vapour pressure counts as volatile above 1e-4 Pa, a sharp switch that can itself start or stop the growth. Only this cycle's own layers lend their curves, so another cycle on this face may crowd the same fragment differently. A molecule that may lie on top of the layer takes almost no room, so one that evaporates slowly can pile up past a layer. A metal complex's saddle is raised as its reactants are, and any other by the mean of its two sides. There are no hydrogen bonds between unlike species, so NH3 and H2O are hindered too much. In 5678 of our rev-vdW-DF2 calculations of a fragment or a saddle in a layer of another, made after this rule was chosen, the mean rise was 0.52 eV, and 0.80 eV by this rule, whose mean error was 0.50 eV (77% of the rises' mean size). 40% of those layers were of O, CO, Cl or F, and 75% on pure metals. A full layer can jam, since a step's products need their whole size in it, which can give a false lack of growth. Growth can be very sensitive to those sizes: making one residue 7% smaller cut one cycle's a hundredfold, and giving fragments that differ only in H their own sizes, in place of one, moved some onsets by over 200 K, in several functionals alike. The model also assumes that H crowds only H, that bare metal atoms crowd only each other, that a co-reactant's own O, N, halogen, Si, B, Al or Zn species crowd only each other (but for O beside a halide or oxide precursor), and that all the rest crowd each other. In DFT's layers those groups do crowd each other. The assumption stands in for a real layer's defects and for reactions on top of it, so the groups' amounts can add up to more than a real face holds. One further run has a single group. Where a layer was calculated in two cells, and its lone fragment binds more strongly in the wider one than in the narrower, that gain is left out, as is any smaller repulsion."}, "checks_against_measurements": ["This model missed our pass mark against published processes (70% of each outcome right, and temperatures within 50 K, better than guessing their median and 75% in order). So did an earlier version, whose cases guided its changes. It ran at its own doses, on flat faces, and is fitted to no case, but wasn't built blind to any. Growth counted, self-limited or not, at any temperature that the paper tried, unless one foreign solid stayed favoured. The figures are rev-vdW-DF2's. Its new cases are too few for a pass. Of 6 processes that grew the metal, it grew it in 3, but all of those are just old cases with one more dose. In 6 that grew an oxide or a nitride, it grew no metal, but nothing else either. For 7 precursors, its temperatures of decomposition were a mean 219 K from the published ones (42% of the absolute temperature; +162 K with its sign), or 120 K (23%; +40 K) if their carbon can become graphite, against 85 K for guessing their median. Many of the published ones are only upper bounds, and one is disputed. On the old cases, which are no test of the changes, it grew the metal in 19 of the 24 that did (RPBE in 4, and rev-vdW-DF2 in 2 if every adsorbate crowds every other), and wrongly in 3 of the 11 that didn't. It was off by 78 K (16%; +58 K) in 18 lowest reported temperatures of growth, against 47 K for guessing, and by 267 K (50%; +255 K) in 8 of decomposition, or 126 K (24%; +37 K) with graphite, against 86 K. Temperatures outside 50 to 650 °C count as those ends, and without graphite 9 of the 15 precursors didn't decompose below 650 °C. Most of the processes that grew the metal burn the ligands of Ru, Rh or Ir, and none confirms the model's growth from a chloride, or of a silicide or an aluminide.", "The model also missed our pass mark on published processes for Co, Cu, Ni, Pt, W and four nitrides, with no silicide or aluminide among them. They were listed beforehand, but the model was then changed after runs on closely related cycles, and a few weren't calculated. In rev-vdW-DF2 it grew the metal in 13 of 15 that did (7 if every adsorbate crowds every other, and 4 in RPBE), though two of those were only a Cu precursor's own decomposition. The count stayed at 13 until more of nitrogen's steps were added, which made it 14, but that came after these results had been seen, so the gain is no test. It grew the metal in just 2 of 12 more that had been set aside as poorer tests. It grew a conducting nitride in 2 of 10 that did, and only from 450 °C. Of 28 that gave an oxide, another nitride or nothing, it wrongly grew the conductor in 11 (4 with that crowding), and nothing in 14. With O₂ or O₃ as the only co-reactant, all 12 processes of Co, Cu, Ni and W really gave oxides, but it gave the metal in 7. It was off by a mean 122 K (23% of the absolute temperature; +89 K with its sign) in 11 lowest reported temperatures of growth, most of all on the nitrides, against 79 K for guessing their median. In 11 temperatures of decomposition, many only bounds and none on Cu or Ni, it was off by 264 K (51%; +264 K), or 135 K (26%; +84 K) with graphite, against 66 K. Those figures count as 650 °C the 2 that didn't grow below that, and the 7 that didn't decompose (1 with graphite).", "Against the tabulated enthalpies of 26 whole reactions of 12 precursors (halides, carbonyls and RuO₄), for each molecule of precursor, the mean absolute error was 1.57 eV (47% of the mean size) in rev-vdW-DF2, 1.59 (47%) in r²SCAN+rVV10, 1.94 (57%) in optB88-vdW and 1.76 (52%) in RPBE. Every one was too far uphill in every method, so the methods' spread doesn't show this error. VASP repeated three of them in all but RPBE, and was a further 0.05 to 0.36 eV uphill (2% to 13% of the error). In rev-vdW-DF2, 93 differences between them of over 0.3 eV (5.1 on average) were 15% off, and 95% had the right sign. So rev-vdW-DF2 missed our pass mark (0.5 eV and 15%). For 3 that burn two precursors' ligands, the mean absolute error was 5.53 eV (8.9% of the mean size) in rev-vdW-DF2, 4.46 (7.1%) in r²SCAN+rVV10, 5.67 (9.1%) in optB88-vdW and 4.88 (7.8%) in RPBE. So rev-vdW-DF2 missed our pass mark (the same).", "Against 15 barriers of small molecules on Ru, Rh, Ir and NiAl, derived from measurements (three are those of functionals that match molecular beams, one of them RPBE), the mean absolute error was 0.41 eV (46% of the mean size) in rev-vdW-DF2, 0.50 (55%) in r²SCAN+rVV10, 0.35 (39%) in optB88-vdW and 0.16 (18%) in RPBE. On average rev-vdW-DF2 put the 7 from the gas 0.56 eV (77%) too low, the 5 splittings on the surface 0.29 eV (31%) too low and the 3 recombinations 0.28 eV (22%) too high. In rev-vdW-DF2, 29 differences between them of over 0.2 eV (0.87 on average) were 58% off, and 86% had the right sign. So rev-vdW-DF2 missed our pass mark (0.2 eV and 25%, with differences under 50% off and 85% right in sign). RPBE met it. Trends between faces are barely tested. No measured case had a halogen, a precursor or a large ligand, or was on Mo or a silicide.", "Against 9 binding energies of H, O and small molecules on Ru, Rh and Ir, derived from measurements, the mean absolute error was 0.33 eV (29% of the mean size) in rev-vdW-DF2, 0.49 (43%) in r²SCAN+rVV10, 0.33 (29%) in optB88-vdW and 0.29 (25%) in RPBE. In rev-vdW-DF2, all of them were too strong. RPBE's error is mostly that of NH₃ and two alkanes, which it binds too weakly or not at all. In rev-vdW-DF2, 7 differences between them of over 0.2 eV (0.61 on average) were 25% off, and 100% had the right sign. So rev-vdW-DF2 missed our pass mark (0.2 eV and 25%, with differences under 50% off and 85% right in sign). Trends between faces are barely tested. No measured case had a halogen, a precursor or a large ligand, or was on Mo or a compound."], "this_network": {"fragments": 58, "steps": {"with a saddle": 90, "with no saddle on their lowest proposed path": 2}, "layers": 16}, "how_steps_are_given": "Each functional's list is the reaction energy and the barrier (electronic, in eV), and log10 of the rate constant per second at 200, 300 and 400 °C. All are for the bare face, and count from reactants that lie apart, so crowding changes them. A rate is the constant times each reactant's coverage, and a landing's is for one site at its dose's pressure. The bonds and the prefactor are rev-vdW-DF2's, and the prefactor goes with the electronic barrier at 300 °C. The lists of fastest steps rank only scissions, chosen transfers and desorption, and not additions or most other reverse steps, which may be faster.", "cycle": {"simulation": "rev-vdW-DF2's at 400 °C", "outcome": "no growth of ScSi, with solid SiC favoured", "route": "A closed route for one unit of film, which doesn't run at any useful rate. It's pieced together from the commonest steps in any of that simulation's cycles, with a preference for taking up a co-reactant and for ordinary by-products.", "net": {"reaction": "Sc(Me-amd)3(g) + SiH4(g) → ScSi(s) + 3 C2H4(g) + 6 HCN(g) + 13/2 H2(g)", "electronic energy, and free energy at 200, 300 and 400 °C with each gas at 1 bar, in eV": {"rev-vdW-DF2": [14.44, 3.65, 1.76, -0.14], "r²SCAN+rVV10": [15.82, 5.03, 3.13, 1.23], "optB88-vdW": [14.23, 3.43, 1.54, -0.36], "RPBE": [11.93, 1.14, -0.75, -2.65]}, "agreement": "The functionals disagree on the sign at 300 °C, where they differ by up to 3.88 eV, or 216% of its mean size.", "by_other_methods": {"about": "Enthalpy at 298 K, partly from measurement. The gases and the solid's free atoms are in each method, in Gaussians, with rev-vdW-DF2's vibrations. The atoms condense by their elements' measured enthalpies of sublimation (CRC Handbook, 2000), and a compound forms from its elements in rev-vdW-DF2. It has no spin–orbit coupling, whose lowering of a heavy atom would put deposition further downhill. No rate or simulation uses it. Against the tabulated enthalpies of 12 reductions of gaseous halides and oxides by H₂, the mean absolute error was 0.46 eV (20% of the mean size) in ωB97M-V, 0.55 (23%) in ωB97M(2) and 0.35 (15%) in CCSD(T). So ωB97M-V missed our pass mark (0.5 eV and 15%). On the 26 reactions by which the slabs' methods were checked, the mean absolute error was 0.72 eV (21% of the mean size) in ωB97M-V, 0.85 (25%) in ωB97M(2) and 0.32 (9.4%) in CCSD(T). On the 3 that burn ligands, the mean absolute error was 1.68 eV (2.7% of the mean size) in ωB97M-V, 1.68 (2.7%) in ωB97M(2) and 0.32 (2.1%) in CCSD(T) (on the 1 that gave a value). No scored case had Rh or Ir.", "enthalpy_at_25_°C_eV": {"ωB97M-V": 12.25, "ωB97M(2)": 11.88}}}, "doses": [{"dose": "Sc(Me-amd)3", "sum": "Sc(Me-amd)3(g) → Sc(CH3NC(CH3)NCH2)(Me-amd)* + 2 HCN(g) + 4 H2(g) + C2*", "steps": [{"step": "Sc(Me-amd)3(g) → Sc(Me-amd)3*", "rev-vdW-DF2": [-4.05, 0.0, 3.7, 3.6, 3.6], "r²SCAN+rVV10": [-4.23, 0.0, 3.7, 3.6, 3.6], "optB88-vdW": [-4.31, 0.0, 3.7, 3.6, 3.6], "RPBE": [-0.87, 0.0, 2.0, 0.5, -0.4]}, {"step": "Sc(Me-amd)3* → Sc(CH3NC(CH3)NCH2)(Me-amd)2* + H*", "rev-vdW-DF2": [0.03, 1.11, 3.8, 5.6, 6.8], "r²SCAN+rVV10": [0.01, 1.21, 2.7, 4.6, 6.0], "optB88-vdW": [-0.02, 1.13, 3.6, 5.4, 6.6], "RPBE": [0.03, 1.17, 3.2, 5.0, 6.3], "bonds_at_the_saddle": "C–H 1.72 Å", "log10_prefactor": 15.3}, {"step": "Sc(CH3NC(CH3)NCH2)(Me-amd)2* → Sc(Me-amd)2* + CH3NC(CH3)NCH2*", "rev-vdW-DF2": [-0.38, 0.78, 4.2, 5.5, 6.4], "r²SCAN+rVV10": [-0.25, 0.84, 3.6, 5.0, 6.0], "optB88-vdW": [-0.34, 0.73, 4.8, 6.0, 6.8], "RPBE": [-0.52, 0.88, 3.2, 4.6, 5.7], "bonds_at_the_saddle": "Sc–N 3.22 Å", "log10_prefactor": 12.4}, {"step": "Sc(Me-amd)2* → Sc(CH3NC(CH3)NCH2)(Me-amd)* + H*", "rev-vdW-DF2": [0.05, 0.97, 4.0, 5.5, 6.6], "r²SCAN+rVV10": [0.01, 1.01, 3.6, 5.2, 6.3], "optB88-vdW": [-0.01, 1.0, 3.7, 5.3, 6.4], "RPBE": [0.06, 1.08, 2.9, 4.5, 5.8], "bonds_at_the_saddle": "C–H 1.68 Å", "log10_prefactor": 14.0}, {"step": "CH3NC(CH3)NCH2* → CH3NC(CH3)N* + CH2*", "rev-vdW-DF2": [-0.04, 1.3, 0.6, 2.9, 4.5], "r²SCAN+rVV10": [-0.09, 1.41, -0.6, 1.9, 3.7], "optB88-vdW": [-0.08, 1.22, 1.4, 3.6, 5.1], "RPBE": [-0.13, 1.29, 0.7, 3.0, 4.7], "bonds_at_the_saddle": "C–N 2.28 Å", "log10_prefactor": 14.3}, {"step": "CH3NC(CH3)N* → CH3CNCH3* + N*", "rev-vdW-DF2": [0.52, 1.04, 1.6, 3.4, 4.7], "r²SCAN+rVV10": [0.6, 1.09, 1.1, 3.0, 4.3], "optB88-vdW": [0.5, 1.04, 1.5, 3.3, 4.6], "RPBE": [0.79, 1.46, -2.9, -0.3, 1.5], "bonds_at_the_saddle": "C–N 1.95 Å", "log10_prefactor": 12.5}, {"step": "CH3CNCH3* → CH3NCCH2* + H*", "rev-vdW-DF2": [-0.31, 0.74, 5.6, 6.7, 7.4], "r²SCAN+rVV10": [-0.33, 0.8, 5.0, 6.1, 7.0], "optB88-vdW": [-0.32, 0.76, 5.4, 6.5, 7.3], "RPBE": [0.05, 1.14, 1.3, 3.1, 4.4], "bonds_at_the_saddle": "C–H 1.71 Å", "log10_prefactor": 13.1}, {"step": "CH3NCCH2* → CH3NCCH* + H*", "rev-vdW-DF2": [-0.14, 0.87, 5.5, 6.9, 7.8], "r²SCAN+rVV10": [-0.17, 0.9, 5.1, 6.6, 7.6], "optB88-vdW": [-0.21, 0.82, 6.0, 7.3, 8.2], "RPBE": [-0.19, 0.87, 5.4, 6.8, 7.8], "bonds_at_the_saddle": "C–H 1.86 Å", "log10_prefactor": 14.5}, {"step": "CH3NCCH* → CH3N* + CHC*", "rev-vdW-DF2": [0.88, 1.4, -0.9, 1.6, 3.3], "r²SCAN+rVV10": [0.93, 1.47, -1.7, 0.9, 2.8], "optB88-vdW": [0.81, 1.34, -0.3, 2.1, 3.7], "RPBE": [0.96, 1.49, -1.9, 0.7, 2.6], "bonds_at_the_saddle": "C–N 2.18 Å", "log10_prefactor": 13.8}, {"step": "CH3N* → CH2N* + H*", "rev-vdW-DF2": [-0.01, 0.71, 7.3, 8.3, 9.0], "r²SCAN+rVV10": [-0.01, 0.77, 6.7, 7.8, 8.6], "optB88-vdW": [-0.07, 0.71, 7.2, 8.3, 9.0], "RPBE": [-0.14, 0.65, 7.9, 8.8, 9.5], "bonds_at_the_saddle": "C–H 1.69 Å", "log10_prefactor": 14.5}, {"step": "CH2N* → HCN* + H*", "rev-vdW-DF2": [0.19, 0.78, 5.9, 7.1, 7.9], "r²SCAN+rVV10": [0.18, 0.86, 5.0, 6.4, 7.3], "optB88-vdW": [0.11, 0.78, 5.9, 7.1, 7.9], "RPBE": [0.17, 0.87, 4.9, 6.3, 7.2], "bonds_at_the_saddle": "C–H 1.60 Å", "log10_prefactor": 13.9}, {"step": "CHC* → C2* + H*", "rev-vdW-DF2": [-0.18, 0.83, 5.2, 6.5, 7.5], "r²SCAN+rVV10": [-0.22, 0.86, 4.8, 6.2, 7.2], "optB88-vdW": [-0.19, 0.89, 4.5, 6.0, 7.0], "RPBE": [-0.1, 0.98, 3.6, 5.2, 6.3], "bonds_at_the_saddle": "C–H 1.62 Å", "log10_prefactor": 13.8}, {"step": "CH2* → CH* + H*", "rev-vdW-DF2": [-0.17, 0.93, 4.3, 5.8, 6.9], "r²SCAN+rVV10": [-0.21, 1.01, 3.5, 5.1, 6.3], "optB88-vdW": [-0.22, 0.93, 4.3, 5.8, 6.9], "RPBE": [-0.18, 1.0, 3.5, 5.2, 6.3], "bonds_at_the_saddle": "C–H 1.65 Å", "log10_prefactor": 14.0}, {"step": "CH* → C* + H*", "rev-vdW-DF2": [0.51, 1.23, 0.9, 3.0, 4.5], "r²SCAN+rVV10": [0.59, 1.33, -0.1, 2.2, 3.8], "optB88-vdW": [0.5, 1.21, 1.2, 3.2, 4.7], "RPBE": [0.7, 1.29, 0.3, 2.5, 4.1], "bonds_at_the_saddle": "C–H 1.84 Å", "log10_prefactor": 13.8}, {"step": "C* + N* → CN*", "rev-vdW-DF2": [-0.91, 1.04, 2.2, 4.1, 5.5], "r²SCAN+rVV10": [-1.04, 1.02, 2.4, 4.3, 5.6], "optB88-vdW": [-0.96, 1.01, 2.5, 4.4, 5.7], "RPBE": [-1.39, 0.86, 4.1, 5.7, 6.8], "bonds_at_the_saddle": "C–N 2.06 Å", "log10_prefactor": 13.2}, {"step": "CN* + H* → HCN*", "rev-vdW-DF2": [0.59, 1.15, 0.8, 2.9, 4.3], "r²SCAN+rVV10": [0.69, 1.25, -0.4, 1.9, 3.5], "optB88-vdW": [0.64, 1.23, -0.2, 2.1, 3.7], "RPBE": [0.65, 1.23, -0.1, 2.1, 3.7], "bonds_at_the_saddle": "C–H 1.42 Å", "log10_prefactor": 13.0}, {"step": "HCN* → HCN(g)", "times": "2", "rev-vdW-DF2": [1.78, 1.78, -2.2, 1.1, 3.3], "r²SCAN+rVV10": [1.89, 1.89, -3.3, 0.1, 2.5], "optB88-vdW": [1.86, 1.86, -3.0, 0.3, 2.7], "RPBE": [1.28, 1.28, 3.1, 5.4, 7.0], "log10_prefactor": 16.7}, {"step": "2 H* → H2*", "times": "4", "rev-vdW-DF2": [0.55, 1.13, 2.1, 4.2, 5.7], "r²SCAN+rVV10": [0.62, 1.21, 1.3, 3.5, 5.1], "optB88-vdW": [0.6, 1.19, 1.5, 3.7, 5.2], "RPBE": [0.55, 1.19, 1.5, 3.7, 5.2], "bonds_at_the_saddle": "H–H 1.36 Å", "log10_prefactor": 14.1}, {"step": "H2* → H2(g)", "times": "4", "rev-vdW-DF2": [0.22, 0.22, 11.9, 12.1, 12.3], "r²SCAN+rVV10": [0.24, 0.24, 11.7, 11.9, 12.1], "optB88-vdW": [0.22, 0.22, 11.8, 12.1, 12.2], "RPBE": [0.05, 0.05, 13.0, 13.1, 13.1], "log10_prefactor": 14.0}]}, {"dose": "SiH4", "sum": "Sc(CH3NC(CH3)NCH2)(Me-amd)* + SiH4(g) + C2* → ScSi(s) + 3 C2H4(g) + 4 HCN(g) + 5/2 H2(g)", "steps": [{"step": "Sc(CH3NC(CH3)NCH2)(Me-amd)* → Sc(Me-amd)* + CH3NC(CH3)NCH2*", "rev-vdW-DF2": [1.68, 2.13, -9.7, -5.8, -3.1], "r²SCAN+rVV10": [1.64, 2.12, -9.6, -5.8, -3.0], "optB88-vdW": [1.69, 2.1, -9.4, -5.6, -2.9], "RPBE": [1.36, 2.08, -9.1, -5.4, -2.7], "bonds_at_the_saddle": "Sc–N 3.59 Å", "log10_prefactor": 12.9}, {"step": "Sc(Me-amd)* → Sc(CH3NC(CH3)NCH2)* + H*", "rev-vdW-DF2": [0.11, 1.01, 3.6, 5.2, 6.3], "r²SCAN+rVV10": [0.11, 1.07, 2.9, 4.6, 5.8], "optB88-vdW": [0.07, 1.01, 3.6, 5.2, 6.3], "RPBE": [0.16, 1.1, 2.6, 4.4, 5.6], "bonds_at_the_saddle": "C–H 1.71 Å", "log10_prefactor": 14.1}, {"step": "Sc(CH3NC(CH3)NCH2)* → Sc* + CH3NC(CH3)NCH2*", "rev-vdW-DF2": [1.33, 1.63, -4.8, -1.7, 0.4], "r²SCAN+rVV10": [1.5, 1.83, -6.8, -3.5, -1.1], "optB88-vdW": [1.31, 1.59, -4.3, -1.4, 0.7], "RPBE": [1.13, 1.56, -4.0, -1.1, 0.9], "bonds_at_the_saddle": "Sc–N 4.23 Å", "log10_prefactor": 12.6}, {"step": "CH3NC(CH3)NCH2* → CH3NC(CH3)N* + CH2*", "times": "2", "values": "as above"}, {"step": "CH3NC(CH3)N* → CH3CNCH3* + N*", "times": "2", "values": "as above"}, {"step": "CH3CNCH3* → CH3NCCH2* + H*", "times": "2", "values": "as above"}, {"step": "CH3NCCH2* → CH3NCCH* + H*", "times": "2", "values": "as above"}, {"step": "CH3NCCH* → CH3N* + CHC*", "times": "2", "values": "as above"}, {"step": "SiH4(g) → SiH4*", "rev-vdW-DF2": [-1.08, 0.0, 5.2, 5.1, 5.1], "r²SCAN+rVV10": [-1.17, 0.0, 5.2, 5.1, 5.1], "optB88-vdW": [-1.11, 0.0, 5.2, 5.1, 5.1], "RPBE": [-0.63, 0.0, 5.2, 5.1, 5.1]}, {"step": "CH3N* → CH2N* + H*", "times": "2", "values": "as above"}, {"step": "CH2N* → HCN* + H*", "times": "2", "values": "as above"}, {"step": "SiH4* → SiH3* + H*", "rev-vdW-DF2": [-0.27, 0.28, 10.5, 11.0, 11.2], "r²SCAN+rVV10": [-0.27, 0.33, 10.0, 10.5, 10.8], "optB88-vdW": [-0.31, 0.3, 10.3, 10.7, 11.1], "RPBE": [-0.31, 0.31, 10.3, 10.7, 11.0], "bonds_at_the_saddle": "Si–H 2.06 Å", "log10_prefactor": 13.4}, {"step": "SiH3* → SiH2* + H*", "rev-vdW-DF2": [-0.17, 0.23, 10.7, 10.9, 11.1], "r²SCAN+rVV10": [-0.18, 0.24, 10.5, 10.8, 11.0], "optB88-vdW": [-0.1, 0.31, 9.8, 10.2, 10.5], "RPBE": [-0.03, 0.41, 8.7, 9.3, 9.7], "bonds_at_the_saddle": "Si–H 1.97 Å", "log10_prefactor": 12.9}, {"step": "SiH2* → SiH* + H*", "rev-vdW-DF2": [-0.46, 0.2, 11.2, 11.6, 11.8], "r²SCAN+rVV10": [-0.52, 0.22, 11.0, 11.4, 11.7], "optB88-vdW": [-0.5, 0.22, 11.1, 11.5, 11.7], "RPBE": [-0.5, 0.22, 11.0, 11.4, 11.7], "bonds_at_the_saddle": "Si–H 2.05 Å", "log10_prefactor": 13.3}, {"step": "CH2* → CH* + H*", "times": "2", "values": "as above"}, {"step": "SiH* → Si* + H*", "rev-vdW-DF2": [-0.17, 0.4, 9.0, 9.7, 10.2], "r²SCAN+rVV10": [-0.24, 0.42, 8.8, 9.5, 10.1], "optB88-vdW": [-0.21, 0.41, 8.9, 9.6, 10.1], "RPBE": [-0.25, 0.41, 8.9, 9.6, 10.2], "bonds_at_the_saddle": "Si–H 2.40 Å", "log10_prefactor": 13.2}, {"step": "CH* → C* + H*", "times": "2", "values": "as above"}, {"step": "C2* + H* → CHC*", "rev-vdW-DF2": [0.18, 1.01, 2.5, 4.3, 5.6], "r²SCAN+rVV10": [0.22, 1.09, 1.6, 3.6, 5.0], "optB88-vdW": [0.19, 1.08, 1.7, 3.7, 5.1], "RPBE": [0.1, 1.08, 1.7, 3.7, 5.1], "bonds_at_the_saddle": "C–H 1.62 Å", "log10_prefactor": 13.2}, {"step": "CHC* + H* → CH2C*", "times": "3", "rev-vdW-DF2": [-0.16, 0.74, 4.9, 6.3, 7.2], "r²SCAN+rVV10": [-0.18, 0.8, 4.2, 5.7, 6.7], "optB88-vdW": [-0.1, 0.8, 4.3, 5.7, 6.8], "RPBE": [-0.14, 0.82, 4.0, 5.5, 6.6], "bonds_at_the_saddle": "C–H 1.83 Å", "log10_prefactor": 12.7}, {"step": "CH2C* + H* → CH2CH*", "times": "3", "rev-vdW-DF2": [-0.12, 0.76, 5.2, 6.7, 7.7], "r²SCAN+rVV10": [-0.11, 0.84, 4.4, 5.9, 7.0], "optB88-vdW": [-0.12, 0.8, 4.7, 6.2, 7.3], "RPBE": [-0.31, 0.85, 4.3, 5.9, 7.0], "bonds_at_the_saddle": "C–H 1.79 Å", "log10_prefactor": 13.3}, {"step": "CH2CH* + H* → C2H4*", "times": "3", "rev-vdW-DF2": [-0.11, 0.79, 4.8, 6.2, 7.2], "r²SCAN+rVV10": [-0.12, 0.86, 3.9, 5.5, 6.6], "optB88-vdW": [-0.06, 0.84, 4.2, 5.7, 6.8], "RPBE": [-0.1, 0.87, 3.8, 5.4, 6.5], "bonds_at_the_saddle": "C–H 1.87 Å", "log10_prefactor": 13.1}, {"step": "C2H4* → C2H4(g)", "times": "3", "rev-vdW-DF2": [0.91, 0.91, 6.4, 8.1, 9.2], "r²SCAN+rVV10": [1.02, 1.02, 5.3, 7.2, 8.4], "optB88-vdW": [0.96, 0.96, 5.9, 7.6, 8.9], "RPBE": [0.35, 0.35, 12.4, 13.1, 13.1], "log10_prefactor": 16.1}, {"step": "C* + N* → CN*", "times": "2", "values": "as above"}, {"step": "CN* + H* → HCN*", "times": "2", "values": "as above"}, {"step": "HCN* → HCN(g)", "times": "4", "values": "as above"}, {"step": "2 H* → H2*", "times": "5/2", "values": "as above"}, {"step": "H2* → H2(g)", "times": "5/2", "values": "as above"}, {"step": "Sc* → Sc(s)", "reaction_energy_eV": {"rev-vdW-DF2": -1.38, "r²SCAN+rVV10": -1.45, "optB88-vdW": -1.35, "RPBE": -1.39}}, {"step": "Sc(s) + Si* → ScSi(s)", "reaction_energy_eV": {"rev-vdW-DF2": -1.31, "r²SCAN+rVV10": -1.31, "optB88-vdW": -1.24, "RPBE": -1.1}}]}]}, "competing_reactions": {"fastest_steps_of_each_reactant_and_ligand": {"Sc(Me-amd)3*": [{"step": "Sc(Me-amd)3* → Sc(CH3NC(CH3)NCH2)(Me-amd)2* + H*", "values": "as above"}, {"step": "Sc(Me-amd)3* → Sc(Me-amd)2* + Me-amd*", "note": "Its top is the highest of several saddles.", "rev-vdW-DF2": [-0.8, 0.88, 3.3, 4.8, 5.9], "r²SCAN+rVV10": [-0.72, 0.92, 2.9, 4.5, 5.6], "optB88-vdW": [-0.76, 0.85, 3.7, 5.1, 6.1], "RPBE": [-1.05, 0.87, 3.5, 4.9, 6.0], "bonds_at_the_saddle": "Sc–N 3.28 Å", "log10_prefactor": 12.6}, {"step": "Sc(Me-amd)3* + H* → Sc(Me-amd)2* + HMe-amd*", "note": "Its top is the highest of several saddles.", "rev-vdW-DF2": [0.46, 1.55, -3.4, -0.6, 1.4], "r²SCAN+rVV10": [0.64, 1.64, -4.4, -1.4, 0.8], "optB88-vdW": [0.56, 1.64, -4.4, -1.3, 0.8], "RPBE": [0.28, 1.62, -4.1, -1.1, 1.0], "bonds_at_the_saddle": "Sc–N 2.26 Å, N–H 1.37 Å", "log10_prefactor": 13.1}, {"step": "Sc(Me-amd)3* → Sc(Me-amd)3(g)", "rev-vdW-DF2": [4.05, 4.05, -19.2, -11.8, -6.7], "r²SCAN+rVV10": [4.23, 4.23, -21.1, -13.4, -8.0], "optB88-vdW": [4.31, 4.31, -21.9, -14.1, -8.6], "RPBE": [0.87, 0.87, 13.0, 13.1, 13.1], "log10_prefactor": 23.8}], "SiH4*": [{"step": "SiH4* → SiH3* + H*", "values": "as above"}, {"step": "SiH4* → SiH4(g)", "rev-vdW-DF2": [1.08, 1.08, 4.1, 6.0, 7.4], "r²SCAN+rVV10": [1.17, 1.17, 3.1, 5.2, 6.7], "optB88-vdW": [1.11, 1.11, 3.8, 5.8, 7.2], "RPBE": [0.63, 0.63, 8.9, 10.0, 10.8], "log10_prefactor": 15.6}], "Me-amd*": [{"step": "Me-amd* → CH3NC(CH3)NCH2* + H*", "rev-vdW-DF2": [0.45, 1.42, -0.4, 1.9, 3.6], "r²SCAN+rVV10": [0.49, 1.54, -1.6, 0.9, 2.7], "optB88-vdW": [0.4, 1.45, -0.7, 1.7, 3.4], "RPBE": [0.57, 1.53, -1.6, 0.9, 2.7], "bonds_at_the_saddle": "C–H 1.84 Å", "log10_prefactor": 14.4}, {"step": "Me-amd* → CH3CNCH3* + CH3N*", "rev-vdW-DF2": [0.76, 1.65, -4.0, -1.2, 0.8], "r²SCAN+rVV10": [0.86, 1.8, -5.7, -2.6, -0.3], "optB88-vdW": [0.73, 1.56, -3.2, -0.5, 1.5], "RPBE": [0.98, 2.02, -8.0, -4.5, -2.0], "bonds_at_the_saddle": "N–C 2.12 Å", "log10_prefactor": 13.3}]}, "the_precursor_alone": {"about": "One dose and purge of the precursor on the clean face at 400 °C, in rev-vdW-DF2's simulation.", "gases_given_off_less_taken_up_per_nm2": {"H2(g)": 4.3, "Sc(Me-amd)3(g)": -0.99, "HCN(g)": 0.64, "C2H2(g)": 0.068, "CH3NC(CH3)NCH2(g)": 0.02, "CH3NCCH2(g)": 0.012, "CH3CHNCH3(g)": 0.0064}, "left_on_each_nm2": {"C2*": 1.2, "N*": 1.1, "Sc(CH3NC(CH3)NCH2)(Me-amd)*": 0.98, "C*": 0.26, "CN*": 0.17, "CH3NCCH*": 0.06}, "one_of_its_routes": "Sc(Me-amd)3(g) → Sc(CH3NC(CH3)NCH2)(Me-amd)* + HCN(g) + 9/2 H2(g) + 3/2 C2* + N*", "steps": [{"step": "Sc(Me-amd)3(g) → Sc(Me-amd)3*", "values": "as above"}, {"step": "Sc(Me-amd)3* → Sc(CH3NC(CH3)NCH2)(Me-amd)2* + H*", "values": "as above"}, {"step": "Sc(CH3NC(CH3)NCH2)(Me-amd)2* → Sc(Me-amd)2* + CH3NC(CH3)NCH2*", "values": "as above"}, {"step": "Sc(Me-amd)2* → Sc(CH3NC(CH3)NCH2)(Me-amd)* + H*", "values": "as above"}, {"step": "CH3NC(CH3)NCH2* → CH3NC(CH3)N* + CH2*", "values": "as above"}, {"step": "CH3NC(CH3)N* → CH3CNCH3* + N*", "values": "as above"}, {"step": "CH3CNCH3* → CH3NCCH2* + H*", "values": "as above"}, {"step": "CH3NCCH2* → CH3NCCH* + H*", "values": "as above"}, {"step": "CH3NCCH* → CH3N* + CHC*", "values": "as above"}, {"step": "CH3N* → CH2N* + H*", "values": "as above"}, {"step": "CH2N* → HCN* + H*", "values": "as above"}, {"step": "HCN* → HCN(g)", "values": "as above"}, {"step": "CH2* → CH* + H*", "values": "as above"}, {"step": "CH* → C* + H*", "times": "1/2", "values": "as above"}, {"step": "CH* + C* → CHC*", "times": "1/2", "rev-vdW-DF2": [-0.6, 1.1, 1.7, 3.7, 5.1], "r²SCAN+rVV10": [-0.58, 1.15, 1.1, 3.3, 4.8], "optB88-vdW": [-0.62, 1.08, 1.9, 3.9, 5.3], "RPBE": [-0.8, 0.97, 3.1, 4.9, 6.1], "bonds_at_the_saddle": "C–C 2.33 Å", "log10_prefactor": 13.4}, {"step": "CHC* → C2* + H*", "times": "3/2", "values": "as above"}, {"step": "2 H* → H2*", "times": "9/2", "values": "as above"}, {"step": "H2* → H2(g)", "times": "9/2", "values": "as above"}]}, "by_thermodynamics": {"about": "Each reactant's most favourable overall reaction by itself or with the film, whatever its rate, among the calculated solids and this network's gases, by rev-vdW-DF2's free energy at 300 °C.", "Sc(Me-amd)3": {"reaction": "12 ScSi(s) + Sc(Me-amd)3(g) → 7 ScH2(s) + 6 ScN(s) + 12 SiC(s) + 13/2 H2(g)", "electronic energy, and free energy at 200, 300 and 400 °C with each gas at 1 bar, in eV": {"rev-vdW-DF2": [-19.26, -23.01, -23.17, -23.35], "r²SCAN+rVV10": [-21.31, -25.06, -25.21, -25.4], "optB88-vdW": [-21.29, -25.04, -25.2, -25.38], "RPBE": [-10.32, -14.07, -14.22, -14.41]}, "agreement": "The functionals agree on the sign at 300 °C, where they differ by up to 10.99 eV, or 50% of its mean size."}, "SiH4": {"reaction": "SiH4(g) → Si(s) + 2 H2(g)", "electronic energy, and free energy at 200, 300 and 400 °C with each gas at 1 bar, in eV": {"rev-vdW-DF2": [-0.24, -0.74, -0.84, -0.94], "r²SCAN+rVV10": [-0.18, -0.69, -0.78, -0.88], "optB88-vdW": [-0.2, -0.7, -0.8, -0.9], "RPBE": [0.0, -0.51, -0.6, -0.7]}, "agreement": "The functionals agree on the sign at 300 °C, where they differ by up to 0.24 eV, or 32% of its mean size."}}, "decomposition_in_the_gas": {"method": "Single points in Gaussian bases in our DFT code, on PBE0-D3(BJ) structures, for the single steps that a search with the learned potential OrbMol-v2 found likeliest. Saddles have transition-state theory's rates, and bonds that break without one a ceiling, from rejoining at every collision. The rates are for 10 Pa of the vapour in 100 Pa of N2, and are forward ones alone, so less is lost where the products rejoin. Surfaces, chains and routes of several steps aren't counted, and can be far faster. Against 5 measured rates of silanes' and aluminium alkyls' eliminations at high pressure, the rates were off by a mean factor of 18.1 in ωB97M-V, 19.8 in PBE0-D3(BJ) and 86.0 in r²SCAN-D4. As free-energy barriers, in ωB97M-V, 8 differences between them of over 0.2 eV (0.68 on average) were 29% off, and 100% had the right sign. So ωB97M-V missed our pass mark (tenfold, with differences under 50% off and 85% right in sign). No transition metal's rate was checked, nor the slowing at low pressure. These rates aren't in the simulation.", "Sc(Me-amd)3": {"fastest_at_400_°C": "Sc(Me-amd)3 → Sc(CH3NC(CH2)NCH3)(Me-amd) + HMe-amd", "log10 of a ceiling on the calculated channels' forward rate per second at 200, 300 and 400 °C": {"ωB97M-V": [-11.9, -6.5, -2.8], "PBE0-D3(BJ)": [-10.9, -5.7, -2.0], "r²SCAN-D4": [-10.8, -5.7, -2.0], "ωB97M(2)": [-12.3, -6.8, -3.0]}}, "SiH4": {"fastest_at_400_°C": "SiH4 → SiH2 + H2", "doubts": ["This molecule is one of the check's. At 837 °C and high pressure, ωB97M-V's rate for single molecules is 7.4 times too slow."], "log10 of the calculated channels' forward rate per second at 200, 300 and 400 °C": {"ωB97M-V": [-13.9, -9.4, -6.3], "PBE0-D3(BJ)": [-14.8, -10.2, -6.9], "r²SCAN-D4": [-15.2, -10.5, -7.2], "ωB97M(2)": [-14.9, -10.2, -7.0], "CCSD(T)": [-14.4, -9.8, -6.7]}}}}, "simulated_growth": {"about": "Simulated every 25 °C. Growth is the metal's atoms a nm² in the last cycle, and counts from 0.15. It's unlimited, as in chemical vapour deposition, if it's over 30 or if a dose of the precursor by itself still deposits over a quarter as much after 200 to 1,900 s of it, on the shared steps, which lack any traps or routes that this cycle's add. That deposit may then still be changing, by tenfold or more. What one reactant deposits otherwise is named at about that share, and etching is a net loss of the metal. Such rates assume an endless supply of gas. Self-limited growth needn't be saturated, since the cycle may clear the residues that stop a reactant by itself. A window is where growth is self-limited, the metal's share of the deposit is within 9 at.% of the film's, the precursor doesn't go on depositing with its residues, and no foreign solid is named. One is named only if it's favoured at the end of every dose (in unlimited growth, of the precursor's), among the elements and the incomplete set of compounds, nearly all binary, that were calculated. The face also has to hold over one atom a nm² of each of its foreign elements, even if only in whole ligands, so a solid may be favoured within a window too. Of several, the one that gains most for each of its atoms is named, though another may be more stable. All four functionals put every checked deposition from a halide, a carbonyl or RuO4 too far uphill, by about half of its enthalpy's mean size, so a lack of growth, or etching, may be false even where they agree.", "doubt": "The precursor's carbon has no sink in the model's main runs, so any that stays shuts the face, and limits the growth by assumption. A lack of deposition by the precursor alone, or a window's upper end, is therefore no sign that it's stable. In the other limit, if its carbon can also become graphite with no barrier, which may be too easy, the precursor alone first goes on depositing at 475 °C in rev-vdW-DF2. Only bare C atoms and chains become graphite, so any other fragments can jam the face, and delay that by over 100 K.", "rev-vdW-DF2": {"outcomes": {"50 to 650 °C": "no growth of ScSi, with solid SiC favoured"}, "°C": [100, 150, 200, 250, 300, 350, 400], "Sc in a cycle": [0, 0, 0, 0, 0, 0, 0.0068], "Si in a cycle": [0, 0, 0, 0, 0, 0, 0.0068], "Sc from the precursor alone, with no sink for its carbon": [0, 0, 0, 0, 0, 0, 0.0056], "Sc from the precursor alone, if its residues can form solids, and its carbon graphite, with no barrier": [0, 0, 0, 0, 0, 0, 0.0086], "still_changing_in_the_last_cycle": "425 °C", "C left in broken ligands by its first dose": [4.5, 4.1, 4.6, 7.5, 7.5, 7.5, 7.0], "at_400_°C_where_the_cycles_give_no_growth": {"left_on_each_nm2": {"Si*": 21, "C2*": 4.2, "N*": 3.0, "Sc(CH3NC(CH3)NCH2)(Me-amd)*": 0.35}, "most_limiting_step": "None was confirmed. Making Sc(CH3NC(CH3)NCH2)(Me-amd)* → Sc(Me-amd)* + CH3NC(CH3)NCH2* ten times faster both ways raises the growth a few cycles later from 0.0064 to 0.025, the most of 5 tried that pile up no residue, but that gain fades. Over the last 20 of 200 more cycles the mean growth is 0.0018 with that haste, and 0.0023 without. No other step was followed so long."}}, "r²SCAN+rVV10": {"outcomes": {"50 to 650 °C": "no growth of ScSi, with solid SiC favoured"}, "°C": [100, 150, 200, 250, 300, 350, 400], "Sc in a cycle": [0, 0, 0, 0, 0, 0, 0.0053], "Si in a cycle": [0, 0, 0, 0, 0, 0, 0.0053], "Sc from the precursor alone, with no sink for its carbon": [0, 0, 0, 0, 0, 0, 0], "Sc from the precursor alone, if its residues can form solids, and its carbon graphite, with no barrier": [0, 0, 0, 0, 0, 0, 0], "C left in broken ligands by its first dose": [4.4, 4.0, 4.1, 4.7, 7.5, 7.5, 7.4], "at_400_°C_where_the_cycles_give_no_growth": {"left_on_each_nm2": {"Si*": 20, "C2*": 4.0, "N*": 3.6, "Sc(CH3NC(CH3)NCH2)(Me-amd)*": 0.3}, "most_limiting_step": "None was confirmed. Making Sc(CH3NC(CH3)NCH2)(Me-amd)* → Sc(Me-amd)* + CH3NC(CH3)NCH2* ten times faster both ways raises the growth a few cycles later from 0.0048 to 0.011, the most of 29 tried that pile up no residue, but that gain fades. Over the last 20 of 200 more cycles the mean growth is 0.00015 with that haste, and 0.00058 without. No other step was followed so long."}}, "optB88-vdW": {"outcomes": {"50 to 650 °C": "no growth of ScSi, with solid SiC favoured"}, "°C": [100, 150, 200, 250, 300, 350, 400], "Sc in a cycle": [0, 0, 0, 0, 0, 0, 0], "Si in a cycle": [0, 0, 0, 0, 0, 0, 0], "Sc from the precursor alone, with no sink for its carbon": [0, 0, 0, 0, 0, 0, 0.0074], "Sc from the precursor alone, if its residues can form solids, and its carbon graphite, with no barrier": [0, 0, 0, 0, 0, 0, 0.013], "still_changing_in_the_last_cycle": "400 °C", "C left in broken ligands by its first dose": [4.6, 4.1, 5.2, 7.5, 7.5, 7.4, 6.8], "at_400_°C_where_the_cycles_give_no_growth": {"left_on_each_nm2": {"Si*": 19, "C2*": 4.0, "N*": 3.9, "Sc(CH3NC(CH3)NCH2)(Me-amd)*": 0.17}, "most_limiting_step": "None was confirmed. Making Sc(CH3NC(CH3)NCH2)(Me-amd)* → Sc(Me-amd)* + CH3NC(CH3)NCH2* ten times faster both ways raises the growth a few cycles later from 0.0044 to 0.01, the most of 27 tried that pile up no residue, but that gain fades. Over the last 20 of 200 more cycles the mean growth is 0.00092 with that haste, and 0.0011 without. No other step was followed so long."}}, "RPBE": {"outcomes": {"50 to 650 °C": "no growth of ScSi"}, "°C": [100, 150, 200, 250, 300, 350, 400], "Sc in a cycle": [0, 0, 0, 0, 0, 0, 0], "Si in a cycle": [0, 0, 0, 0, 0, 0, 0], "Sc from the precursor alone, with no sink for its carbon": [0, 0, 0, 0, 0, 0, 0], "Sc from the precursor alone, if its residues can form solids, and its carbon graphite, with no barrier": [0, 0, 0, 0, 0, 0, 0], "C left in broken ligands by its first dose": [0, 0, 0, 0, 0, 0, 0], "at_400_°C_where_the_cycles_give_no_growth": {"left_on_each_nm2": {"Si*": 18}, "most_limiting_step": "Sc(Me-amd)3* → Sc(CH3NC(CH3)NCH2)(Me-amd)2* + H*, in the dose and purge of Sc(Me-amd)3. Its barrier on the bare face is 1.17 eV. Made ten times faster both ways, it raises the growth a few cycles later from 2.3e-06 to 6.6e-06, the most of 28 tried that pile up no residue. Over the last 20 of 200 more cycles the mean growth is 1.7e-05 with that haste, and 2.3e-06 without."}}, "rev-vdW-DF2, if every adsorbate crowds every other": {"50 to 125 °C": "no growth of ScSi, with solid SiC favoured", "150 to 250 °C": "no growth of ScSi", "275 to 300 °C": "no growth of ScSi, with solid SiC favoured", "325 to 375 °C": "no growth of ScSi, with solid Si3N4 favoured", "400 to 650 °C": "no growth of ScSi"}}, "one_simulated_cycle": {"about": "Cycle 100 of rev-vdW-DF2's simulation at 400 °C, on each nm². Only the largest amounts are given.", "doses": [{"dose": "Sc(Me-amd)3", "gases_given_off_less_taken_up": {"H2(g)": 0.024, "HCN(g)": 0.015}, "left_after_its_purge": {"Si*": 21, "C2*": 4.2, "N*": 3.0, "Sc(CH3NC(CH3)NCH2)(Me-amd)*": 0.36, "C*": 0.062}, "change_in_solids": {}}, {"dose": "SiH4", "gases_given_off_less_taken_up": {"H2(g)": 0.053, "HCN(g)": 0.0088, "SiH4(g)": -0.0088}, "left_after_its_purge": {"Si*": 21, "C2*": 4.2, "N*": 3.0, "Sc(CH3NC(CH3)NCH2)(Me-amd)*": 0.35, "C*": 0.058}, "change_in_solids": {}}], "atoms_still_piling_up_in_each_cycle": {"C": 0.0091}}, "simulated_window_up_to_400_°C": {"rev-vdW-DF2": "none", "r²SCAN+rVV10": "none", "optB88-vdW": "none", "RPBE": "none", "agreement": "No functional has one.", "rev-vdW-DF2, if every adsorbate crowds every other": "none"}}